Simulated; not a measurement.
{"material": "amorphous As₂₁Ge₁₇Te₆₂", "family": "infrared chalcogenide glasses", "design": {"base": "Te", "second": "Ge", "second_percent": 17, "third": "As", "third_percent": 21, "fourth": null, "fourth_percent": 0}, "nominal_atomic_percent": {"As": 21.0, "Ge": 17.0, "Te": 62.0}, "method": "One cell of this glass, which learned potentials quenched from the melt and DFT then relaxed. One cell's values scatter about the glass's. The melts were cooled under a load, which was chosen to bring six trial glasses near their measured densities. So fast a quench leaves more disorder than a real glass has, and the composition may really crystallise or unmix. VASP then calculated the cells in r²SCAN+rVV10 at one k-point, without spin. A cell counts as relaxed if no force is over 0.15 eV/Å. A learned potential proposes how the ions follow a strain or a field, and directions in which it slides are pinned. That can leave one cell's modulus a fifth too high. The moduli are Voigt's averages, an upper bound. Neighbours are counted within 0.4 Å of the sum of their covalent radii but not across four-membered rings, and their means are over the atoms. The mean bond length averages each kind of bond's median. The formation energy is from the elements' crystals and molecules, whose runs had their own cutoff and k-meshes, with no correction. The electrons' responses are plain r²SCAN's. The spectrum is of independent electrons on a finer mesh, with the empty bands raised by HSE06's shift. Tauc's line is fitted where α is 100,000 to 400,000 per cm. The index is at 1550 nm, from that spectrum alone. The index leaves out the defects' absorption, below the Tauc gap or under 0.25 eV in r²SCAN. A nearly gapless cell's index can be a fifth from the others'.", "check_against_measurements": {"summary": "Against measurements on chalcogenide films and glasses, this method's mean error, and its root-mean-square error in a change, were: density 3% low and 4% (32 cases, and 1 with no value); Young's modulus 14% low and 20% (32 cases); index 7% high and 11% (18 cases); dielectric constant κ 4% high and 24% (8 cases, and 2 with no value); Tauc gap 22% low and 29% (27 cases). Over amorphous materials of all sorts, they were 1% high and 2% for 50 bond lengths, and 1% high and 13% for 53 coordination numbers. Between like materials the Tauc gap did no better than predicting no change. There were too few cases to judge dielectric constant κ. No formation energy or thermal conductivity was compared.", "properties": {"density": {"bar": "met", "least_change_taken_as_resolved": "10%"}, "Young's modulus": {"bar": "missed, with an error in a change of 20%, against a bar of 13% and 44% for predicting no change", "least_change_taken_as_resolved": "22%"}, "refractive index": {"bar": "missed, with an error in a change of 11%, against a bar of 3.5% and 22% for predicting no change", "least_change_taken_as_resolved": "13%"}, "mean bond length": {"bar": "missed, with an error in a change of 2.7% among films, against a bar of 2% and 22% for predicting no change", "least_change_taken_as_resolved": "4%"}, "mean coordination number": {"bar": "missed, with an error in a change of 13% (15% among films), against a bar of 10% and 69% for predicting no change", "least_change_taken_as_resolved": "17%"}}, "failed": {"Tauc gap, between like materials": "an error in a change of 29%, against a bar of 9% and 24% for predicting no change"}}, "atoms_in_the_cell": {"As": 20, "Ge": 17, "Te": 61}, "density_g_per_cm3": 5.398, "youngs_modulus_gpa": 22.492, "mean_coordination": 2.673, "mean_bond_length_angstrom": 2.662, "formation_energy_ev_per_atom": 0.075, "bulk_modulus_gpa": 17.24, "shear_modulus_gpa": 8.768, "failures": [], "structure_from_the_learned_potential": {"cubic_cell_side_angstrom": 14.785, "positions_angstrom": {"As": [[10.964, 14.052, 11.929], [12.056, 2.145, 13.491], [7.792, 5.797, 10.856], [10.739, 11.396, 8.688], [4.4, 4.557, 11.291], [0.351, 13.523, 4.943], [9.817, 1.3, 12.893], [0.91, 6.781, 5.937], [11.668, 1.942, 9.51], [8.898, 4.348, 7.136], [9.912, 2.601, 5.651], [8.767, 10.831, 10.128], [2.871, 0.383, 14.584], [14.655, 0.601, 11.741], [0.934, 14.726, 9.61], [2.877, 13.41, 12.817], [12.025, 8.55, 14.651], [1.038, 6.154, 9.626], [6.854, 11.254, 8.548], [10.08, 6.139, 5.849]], "Ge": [[5.281, 2.933, 0.552], [6.829, 9.648, 3.062], [9.864, 2.83, 10.962], [0.505, 7.846, 14.368], [1.456, 11.394, 5.411], [0.748, 8.069, 3.792], [11.209, 7.252, 9.416], [0.37, 2.089, 8.466], [8.377, 9.291, 14.156], [7.14, 13.717, 8.255], [11.701, 2.992, 7.28], [2.766, 7.814, 8.898], [1.844, 1.77, 12.724], [5.605, 11.021, 12.536], [2.229, 5.647, 11.777], [8.791, 12.919, 11.466], [12.271, 0.455, 0.469]], "Te": [[6.209, 6.095, 2.169], [6.438, 4.325, 6.156], [7.187, 0.024, 10.635], [14.212, 10.142, 14.692], [4.023, 5.008, 3.688], [9.444, 0.015, 7.634], [5.167, 8.658, 1.361], [4.806, 11.942, 10.278], [3.652, 11.362, 14.26], [5.085, 14.695, 6.942], [2.475, 0.044, 4.212], [5.292, 5.058, 13.787], [6.361, 1.724, 5.251], [3.705, 13.086, 2.49], [11.318, 3.92, 0.501], [12.664, 10.652, 4.228], [14.283, 8.152, 10.319], [3.553, 2.142, 10.786], [5.274, 8.018, 9.638], [8.651, 4.245, 14.421], [7.634, 12.233, 13.717], [10.546, 1.234, 2.292], [11.078, 9.132, 7.411], [2.424, 3.377, 7.527], [12.742, 11.501, 10.441], [10.582, 13.205, 5.636], [13.61, 13.486, 8.574], [3.192, 2.889, 2.084], [2.202, 10.213, 3.238], [13.684, 3.512, 10.18], [7.422, 3.233, 10.188], [7.402, 3.182, 2.062], [1.002, 4.102, 13.535], [13.277, 6.48, 13.505], [9.361, 13.71, 3.218], [14.668, 0.694, 1.396], [1.522, 6.511, 1.703], [9.159, 7.062, 0.964], [6.245, 8.479, 12.283], [11.439, 12.935, 14.27], [12.947, 7.878, 3.307], [1.01, 4.213, 5.199], [7.176, 8.111, 5.153], [13.987, 12.921, 2.655], [10.595, 9.324, 12.572], [3.385, 7.418, 6.381], [1.403, 10.096, 9.055], [12.257, 5.632, 7.319], [2.673, 7.947, 12.954], [0.299, 12.996, 12.807], [8.537, 7.23, 8.802], [6.292, 11.873, 4.296], [9.292, 9.817, 1.95], [14.315, 10.052, 6.517], [3.238, 11.632, 7.258], [10.235, 5.297, 11.852], [13.646, 1.531, 6.385], [14.046, 5.088, 2.56], [5.432, 0.71, 14.077], [8.447, 10.558, 5.811], [10.76, 4.462, 3.944]]}}, "structure_relaxed_by_dft": {"cubic_cell_side_angstrom": 14.79, "positions_angstrom": {"As": [[11.015, 14.062, 11.904], [12.077, 2.165, 13.45], [7.779, 5.73, 10.784], [10.736, 11.513, 8.685], [4.401, 4.558, 11.329], [0.417, 13.543, 4.817], [9.842, 1.304, 12.852], [0.874, 6.846, 5.981], [11.677, 1.862, 9.431], [8.983, 4.379, 7.146], [9.984, 2.605, 5.594], [8.809, 10.861, 10.139], [2.876, 0.382, 14.599], [14.64, 0.506, 11.752], [0.94, 14.694, 9.611], [2.949, 13.425, 12.792], [11.936, 8.535, 14.734], [0.997, 6.119, 9.661], [6.927, 11.316, 8.541], [10.19, 6.168, 5.834]], "Ge": [[5.253, 2.96, 0.6], [6.653, 9.704, 3.055], [9.871, 2.8, 10.862], [0.45, 7.793, 14.405], [1.408, 11.37, 5.442], [0.67, 7.983, 3.762], [11.062, 7.305, 9.412], [0.452, 2.102, 8.503], [8.317, 9.19, 14.173], [7.241, 13.778, 8.235], [11.756, 2.99, 7.243], [2.687, 7.847, 8.932], [1.791, 1.739, 12.772], [5.662, 11.008, 12.515], [2.204, 5.614, 11.793], [8.845, 12.925, 11.519], [12.274, 0.467, 0.441]], "Te": [[6.076, 6.144, 2.211], [6.564, 4.342, 6.054], [7.241, 0.005, 10.648], [14.131, 10.087, 14.709], [3.981, 5.059, 3.803], [9.515, 0.024, 7.485], [5.025, 8.691, 1.332], [4.872, 11.946, 10.255], [3.729, 11.381, 14.248], [5.17, 0.017, 6.985], [2.637, 14.786, 4.297], [5.26, 5.092, 13.844], [6.45, 1.729, 5.194], [4.344, 13.341, 2.705], [11.249, 3.86, 0.521], [12.728, 10.707, 4.167], [14.216, 8.107, 10.394], [3.562, 2.143, 10.878], [5.226, 8.074, 9.583], [8.621, 4.284, 14.431], [7.644, 12.232, 13.738], [10.495, 1.154, 2.255], [11.02, 9.235, 7.343], [2.497, 3.448, 7.604], [12.81, 11.526, 10.324], [10.78, 13.121, 5.576], [13.564, 13.664, 8.494], [3.198, 2.913, 2.148], [2.143, 10.06, 3.301], [13.662, 3.428, 10.223], [7.446, 3.181, 10.023], [7.412, 3.302, 2.079], [0.954, 4.074, 13.555], [13.158, 6.426, 13.681], [9.547, 13.48, 3.142], [14.724, 0.717, 1.257], [1.415, 6.405, 1.732], [9.066, 7.047, 0.973], [6.233, 8.436, 12.24], [11.495, 12.938, 14.255], [12.849, 7.907, 3.324], [1.031, 4.242, 5.317], [7.023, 8.292, 5.254], [14.212, 12.938, 2.455], [10.546, 9.437, 12.669], [3.343, 7.562, 6.388], [1.286, 10.097, 9.144], [12.286, 5.648, 7.383], [2.633, 7.917, 12.988], [0.399, 12.889, 12.722], [8.478, 7.081, 8.612], [5.861, 11.743, 4.525], [9.14, 9.849, 1.991], [14.239, 10.106, 6.6], [3.147, 11.606, 7.311], [10.237, 5.33, 11.704], [13.756, 1.532, 6.386], [13.884, 5.046, 2.682], [5.456, 0.75, 14.109], [8.673, 10.477, 5.825], [10.809, 4.475, 3.894]]}}, "run_times": ["melt and quench on a learned NEP in LAMMPS, and an anneal on PET-MAD-S 1.6, 6 runs (98 to 102 atoms): 2,488 to 2,569 s each on 4 vCPUs (AMD EPYC).", "r²SCAN+rVV10 relaxation in VASP, 6 runs (98 to 102 atoms): 1,116 to 2,278 s each on 16 vCPUs (AMD EPYC, Intel Xeon).", "r²SCAN response to a field in VASP, 3 runs (98 to 102 atoms): 2,344 to 4,785 s each on 16 vCPUs (AMD EPYC, Intel Xeon).", "r²SCAN+rVV10 force constants in VASP, 3 runs (98 to 102 atoms): 533 to 897 s each on 16 vCPUs (AMD EPYC).", "r²SCAN+rVV10 elastic constants in VASP, 6 runs (98 to 102 atoms): 894 to 1,615 s each on 16 vCPUs (AMD EPYC, Intel Xeon).", "HSE06 levels in VASP, 4 runs (98 to 102 atoms): 216 to 354 s each on 16 vCPUs (AMD EPYC, Intel Xeon).", "r²SCAN optical spectrum in VASP, 4 runs (98 to 102 atoms): 773 to 883 s each on 16 vCPUs (AMD EPYC, Intel Xeon).", "r²SCAN response to a field in VASP, with no result: 6,803 s on 16 vCPUs (Intel Xeon)."]}